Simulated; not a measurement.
{"formula": "TlHg2MoF6", "space_group": "Immm", "property": "band gap", "method": {"name": "HSE06, without phonons or spin–orbit coupling", "program": "dft", "known_error": "In our one test on a magnet of a 4d or 5d metal HSE06's gap was about 2 eV wider than the measured one, and in 44 magnetic insulators of 3d metals it missed by 0.7 eV on average."}, "notes": ["The least direct gap is taken within one spin.", "Spin–orbit coupling, which is left out, may narrow this gap.", "In our tests on 202 insulators with thallium, it took 0.15 eV off the gap in the median, and up to 1.0.", "An atomic sphere holds only a third to three quarters of a 4d or 5d ion's spin.", "Coordinates of k are in the reciprocal axes of the conventional cell.", "The remaining notes are on the crystal's structure and ground state.", "The gap in r²SCAN+U may be too narrow, but a U on Mo or W can also open a gap in a crystal that is really a metal.", "r²SCAN+U can choose the wrong magnetic order, or give one to a crystal that really has none.", "A U can give moments to a compound with one d electron that really has none, as it does the metal SrVO₃, and VO₂, whose ions really pair."], "caution": "The crystal's structure or ground state is in some doubt; see the notes after the results.", "structure": {"cell": {"a": 6.015, "b": 7.496, "c": 9.509}, "sites": [["Tl", "2a", 0, 0, 0], ["Hg", "4j", 0.5, 0, 0.1957], ["Mo", "2c", 0.5, 0.5, 0], ["F", "4i", 0, 0, 0.2986], ["F", "8n", 0.2724, 0.3275, 0]], "relaxed_in": "r²SCAN+U (U = 2.7 eV on Mo)", "starting_structure": "a calculated one from the Alexandria database"}, "values": {"band_gap_eV": 1.64, "gap_type": "indirect", "valence_top_at": "zone-boundary point k = (0.5, 0.5, 0.5)", "conduction_bottom_at": "Γ", "least_direct_gap_eV": 1.74, "least_direct_gap_at": "zone-boundary point k = (0.5, 0.5, 0.5)", "band_gap_with_spin_orbit_eV": null, "sizes_of_the_largest_moments_within_atomic_spheres_μB": {"Mo": 0.53}}, "ground_state": {"method": "r²SCAN+U", "program": "dft", "energy_above_hull_meV_per_atom": 101, "band_gap_eV": 1.28, "band_gap_with_spin_orbit_eV": 1.28, "magnetic_order": "ferromagnetic", "kind_of_order_is_decided_in_this_method": false}, "notes_on_the_results": {"notes": ["Both edges belong to the majority spin.", "HSE06 with spin–orbit coupling isn't set up here for magnets. The change that the coupling makes in r²SCAN+U would leave a gap of 1.65 eV, but what it does to this partly filled shell there needn't hold in HSE06.", "The remaining notes are on the crystal's structure and ground state.", "The magnetic order is undecided, since the lowest states are too close to rank with confidence.", "The gap depends on the order: in r²SCAN+U and on the same k-points, another state, with opposed spins and no net moment, has a gap that is 0.10 eV wider."]}, "run_times": {"this_property": ["HSE06 single point with band energies, 2 runs (10 atoms, 45 k-points, bands at 6 k-points, spin-polarised): 26 to 57 s each on 16 vCPUs (Intel Xeon).", "PBEsol+U single point, 2 runs (10 atoms, 16 k-points, spin-polarised): 7 to 9 s each on 4 vCPUs (Intel Xeon).", "PBEsol+U search for the lowest filling of the orbitals (10 atoms, 16 k-points, spin-polarised, light settings): 79 s on 4 vCPUs (Intel Xeon).", "Together these used 28 vCPU-minutes."]}}